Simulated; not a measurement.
{"formula": "CdO", "space_group": "P6_3/m", "property": "effective masses", "method": {"name": "r²SCAN without spin–orbit coupling or phonons, as the bare bands' conductivity masses, averaged over each edge's carriers at 300 K", "program": "The DFT code and BoltzTraP2 26.3.1"}, "notes": ["A carrier's mass is the harmonic mean over directions.", "The distance to the next band is the least at one k-point, among the states within 0.1 eV of the edge.", "The remaining notes are on the crystal's structure and ground state.", "The gap of an oxide of Zn, Cd, In or tetravalent Sn in r²SCAN is often half the real one."], "caution": "Some of these results are doubtful; see the notes after them.", "values": {"electron_mass_mₑ": 0.17, "electron_masses_by_direction_mₑ": {"in the ab plane": 0.19, "along c": 0.14}, "electron_density_of_states_mass_mₑ": 0.16, "effective_density_of_conduction_states_at_300_K_per_cm3": 1.6e+18, "conduction_bottom_at": "Γ", "distance_to_the_next_conduction_band_eV": 3.43, "hole_mass_mₑ": 0.93, "hole_masses_by_direction_mₑ": {"in the ab plane": 3.6, "along c": 0.38}, "hole_density_of_states_mass_mₑ": 1.6, "effective_density_of_valence_states_at_300_K_per_cm3": 5.1e+19, "valence_top_at": "Γ", "distance_to_the_next_valence_band_eV": 0.17}, "measured": ["Measured on CdO (Fm-3m): electron mass 0.2 m_e (300 K).", "Measured on CdO (Fm-3m): electron mass 0.14 m_e.", "Measured on CdO (Fm-3m): electron mass 0.3 m_e."], "structure": {"cell": {"a": 8.582, "c": 3.698}, "sites": [["Cd", "6h", 0.0854, 0.407, 0.25], ["O", "6h", 0.0742, 0.6672, 0.25]], "relaxed_in": "r²SCAN", "starting_structure": "a calculated one from the Alexandria database"}, "ground_state": {"method": "r²SCAN", "program": "dft", "energy_above_hull_meV_per_atom": 167, "magnetic_order": "none"}, "notes_on_the_results": {"notes": ["The gap of these bands, 0.50 eV, is well under HSE06's with spin–orbit coupling, 1.48, so a light band's mass is probably too light.", "The remaining notes are on the crystal's structure and ground state.", "The crystal lies 167 meV per atom above another structure of this formula, a measured one (COD 9006671) in space group Fm-3m."], "on_the_method": {"known_error": "These bands' gap is far from HSE06's, which our tests don't cover, and a light band's mass can then be off by a factor of two or more."}}, "run_times": {"this_property": ["r²SCAN single point with band energies (12 atoms, 144 k-points, bands at 30 k-points): 28 s on 4 vCPUs (Intel Xeon).", "r²SCAN single point with band energies, 5 runs (12 atoms, 144 k-points): from 5 s (bands at 91 k-points) to 19 s (bands at 68 k-points) on 16 vCPUs, summing to 56 s.", "BoltzTraP2, band interpolation and Boltzmann transport (12 atoms, 5 bands, 232 irreducible k-points): 12 s on 4 vCPUs (AMD EPYC).", "Together these used 18 vCPU-minutes."]}}